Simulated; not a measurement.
{"formula": "Sr2SnO4", "space_group": "P4_2/ncm", "property": "pair of antisites", "of": {"defect": "Sn and Sr on each other's sites", "charge": 0}, "method": {"name": "r²SCAN supercell, relaxed in a fixed cell", "program": "dft", "known_error": "It wasn't checked against measurement; in seven tests a larger cell changed it by up to 0.34 eV, and may change it by more where the two atoms aren't neighbours or leave their sites."}, "notes": ["Two nearby atoms of unlike elements, from among Sn and Sr, were exchanged in a supercell of 112 atoms that repeats every 11.5 Å, and all atoms were relaxed in the fixed cell.", "Only the neutral defect was calculated, though in a crystal with a gap a charged one may cost less.", "The values leave out spin–orbit coupling.", "The remaining notes are on the crystal's structure and ground state.", "The gap in r²SCAN is typically 20 to 30% too narrow, by our tests."], "values": {"energy_to_exchange_two_nearby_atoms_eV": 4.33}, "structure": {"origin_choice": 2, "cell": {"a": 5.773, "c": 12.502}, "sites": [["Sr", "8i", 0.0116, 0.0116, 0.1468], ["Sn", "4c", 0, 0, 0.5], ["O", "4a", 0.75, 0.25, 0], ["O", "4e", 0.25, 0.25, 0.4753], ["O", "8i", 0.0364, 0.0364, 0.6628]], "relaxed_in": "r²SCAN", "starting_structure": "a calculated one from the Materials Project"}, "ground_state": {"method": "r²SCAN", "program": "dft", "energy_above_hull_meV_per_atom": 0, "magnetic_order": "none"}, "notes_on_the_results": {"notes": ["The cheapest pair is Sn–Sr (3.36 Å), whose exchange takes 4.33 eV.", "The mean distance to the atoms that were nearest to each site goes from 2.05 to 2.35 Å with Sr on Sn's site (6 O, which end at 2.28 to 2.51 Å) and from 2.57 to 2.43 Å with Sn on Sr's site (4 O, which end at 2.01 to 3.56 Å). The distances that shorten by 0.4 Å or more, to under 3.6 Å, are 1 O–Sr from 2.90 to 2.48 Å, 1 O–Sn from 2.62 to 2.01 Å, 1 O–Sn from 2.75 to 2.07 Å, 1 O–Sn from 2.62 to 2.13 Å, 1 O–Sn from 2.75 to 2.17 Å, 1 O–O from 3.49 to 2.88 Å and 7 more, which may include new bonds. Besides, 2 O move by 0.6 to 1.0 Å.", "The crystal's gap in r²SCAN is 3.62 eV, and the swap leaves 2.0 electrons in it, about 0.4 eV above the valence band. Its empty levels lie down to about 0.1 eV under the conduction band, and further filled levels lie up to about 0.2 eV above the valence band.", "A learned potential (PET-OMat) gave DFT its first guesses. It also pushed the atoms around this pair to look for other minima, and the lowest that it reached in that way led DFT to the form that counts. Also relaxed: Sn–Sr (3.48 Å) from its first guess, 0.16 eV higher; Sn–Sr (3.36 Å) from its first guess, 0.20 eV higher; Sn–Sr (3.48 Å) from a pushed guess, 0.49 eV higher.", "The remaining notes are on the crystal's structure and ground state.", "The crystal's relaxation began in space group Pccn with 28 atoms in the primitive cell, and ended within 0.03 Å of the higher symmetry of space group P4_2/ncm."]}, "run_times": {"this_property": ["The learned potential PET-OMat, relaxations of a supercell with an antisite pair (112 atoms, 2 defect positions): 1.7 min on 16 vCPUs (Intel Xeon).", "r²SCAN relaxation in a fixed cell, 5 runs (112 atoms, 4 k-points): from 46 s to 2.1 min (both of those: 5 steps) on 16 vCPUs, summing to 6.0 min.", "r²SCAN single point, 10 runs: from 16 s (28 atoms, 108 k-points) to 2.6 min (112 atoms, 3×3×3 k-mesh) on 16 vCPUs, summing to 13 min.", "r²SCAN single point (28 atoms, 16 k-points): 17 s on 4 vCPUs (AMD EPYC).", "Together these used 5.5 vCPU-hours.", "Its runs, timed or not, include those on the perfect crystal."]}}